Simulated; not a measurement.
{"formula": "BaAu4Si2", "space_group": "Cmmm", "property": "optical response and colour of a metal", "method": {"name": "r²SCAN", "program": "dft", "known_error": "In our tests on 21 metals, its reflectance near 633 nm missed the measured one by 4 percentage points in the median, but by 19 to 28 in copper, TiN and AuAl₂, and in an earlier test by 38 in VN."}, "notes": ["The spectrum is that of independent particles, without local fields or spin–orbit coupling. The free electrons' damping isn't calculated, but taken as 0.1 eV. The transitions between bands are smeared by 0.1 eV, and their lifetimes, which would smooth peaks and dips, are left out.", "A reflectance is a flat surface's at normal incidence, and the colour is that of its mirror reflection in daylight. They and ε are means over polarisations. The film is free-standing and has that mean ε, and the sunlight is AM1.5G. The sphere is far smaller than the wavelength, and a value for a range is a mean over photon energy. The dip is the lowest clear local minimum from 390 to 750 nm, and its place is only rough.", "r²SCAN puts the filled d bands of Au too high, so any transitions from them begin too low, in a true metal by some tenths of an eV.", "The lowest plasmon is taken as the first energy at which ε₁ rises through zero with an ε₂ under 2, or under 5 if that zero is sharp. The strongest peak of energy loss can lie far higher. Over 8 eV ε₁ often grazes zero, so the plasmon can be many eV wide, and another zero could have counted. Its energy hasn't been tested against measurement."], "values": {"unscreened_plasma_energy_of_free_electrons_eV": 5.37, "least_unscreened_plasma_energy_over_polarisations_eV": 5.21, "polarisation_of_plasmon_and_onset": "none, as they are those of the mean ε", "lowest_plasmon_eV": 11.89, "interband_onset_eV": null, "reflectance_percent": {"450 nm": 55, "550 nm": 52, "633 nm": 50, "650 nm": 50}, "permittivity_at_633_nm": {"ε1": 1.0, "ε2": 17}, "dip_in_reflectance": {"wavelength_nm": 700, "reflectance_percent": 49}, "interband_ε2": {"0.5 eV": 32, "0.75 eV": 21, "1 eV": 15, "1.25 eV": 14, "1.5 eV": 16, "2 eV": 16, "3 eV": 12, "5 eV": 5.7}, "colour_CIELAB": {"L*": 77, "a*": -1, "b*": -3, "C*": 4}, "sunlight_absorbed_by_an_opaque_piece_percent": 42, "daylight_through_a_10_nm_film_percent": 25, "width_of_hyperbolic_range_eV": 0.0, "absorption_of_a_small_sphere_in_water_um2_per_um3": {"400 to 700 nm": 17, "700 to 1350 nm": 7.9}, "mean_interband_ε2_from_800_to_2500_nm": 18}, "structure": {"cell": {"a": 4.567, "b": 13.489, "c": 4.637}, "sites": [["Ba", "2a", 0, 0, 0], ["Au", "4i", 0, 0.3232, 0], ["Au", "4j", 0, 0.1804, 0.5], ["Si", "4j", 0, 0.4007, 0.5]], "relaxed_in": "r²SCAN", "starting_structure": "a calculated one from the Alexandria database"}, "ground_state": {"method": "r²SCAN", "program": "dft", "energy_above_hull_meV_per_atom": 83, "magnetic_order": "none"}, "notes_on_the_results": {"notes": ["The free electrons' plasma energy is 5.37 eV (5.4 along a, 5.5 along b and 5.2 along c). The mean ε₁ first rises through zero at 1.55 eV, but with an ε₂ of 17 that is too damped to count as a plasmon. The lowest zero that is sharp, or has little loss, is the plasmon at 11.89 eV.", "Up to 8 eV, the mean ε₂ of the transitions between bands has a local peak of 19 at 2.3 eV. It is already over 1 at 0.3 eV, the lowest energy that is looked at, so no onset is given. A clear window, in which it stays under 1 just above the plasmon, is looked for only where the plasmon lies under 5 eV.", "At 633 nm, by axis, ε is 1.8 + 15i along a, −4.9 + 20i along b and 6.2 + 15i along c. Depending on the polarisation, it reflects 48% along a, 59% along b and 44% along c, a contrast of 14 points by the unrounded values.", "The absorption of a small sphere of it in water has no strong, clear peak between 0.5 and 5 eV, but rises to 80 μm² per μm³ by 5 eV. The sphere's plasmon needs ε₁ near −3.5 and a small ε₂.", "From 5.39 eV to 7.63 eV, ε₁ is negative for one polarisation and positive for another, and that is the widest of several such stretches. But to count as hyperbolic it has to be larger in size than ε₂ in both, and no such range is 0.05 eV wide. Within that stretch it comes nearest at 6.16 eV, where ε is −0.97 + 4.8i along a, 0.74 + 4.7i along b and −1.0 + 5.0i along c."]}, "run_times": {"this_property": ["r²SCAN single point with independent-particle optics (7 atoms, 400 k-points, 100-point k-mesh for the optics, 96 bands, k·p interpolation between the k-points): 42 s on 4 vCPUs (AMD EPYC)."]}}